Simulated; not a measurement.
{"series": "Knocking atoms off bare TiN(100), then modified (added H: 8 in the cell, or 11.2 per nm²), along the normal", "what_changes": "the kicked atoms", "about": "These values are gathered from the members' own records, and the series may have further members that aren't given here. A pair of members is compared in the methods that have both. The methods disagree on it if two put it in opposite orders, each by more than any stated margin, and it's otherwise too close to tell if one is within that margin. Signs are counted likewise. A percentage is null where the mean size is within the margin. Agreement between methods doesn't show that they're right.", "quantities": [{"quantity": "the least kick that takes it off, in eV", "methods_and_checks": ["Molecular dynamics in r²SCAN in VASP, on few k-points, with each threshold found to within 3%. Where surfaces are compared, each has one site, chosen for its few bonds to the host, and beside a foreign atom if any is. It needn't be the easiest site. A group's atoms all get the same velocity, and the threshold for a recoil of just one of them could be quite different. A sample was searched again in other functionals. Three thresholds in r²SCAN were checked against electron-beam damage. A threshold's largest part is the energy to free an atom, which was checked by 24 elements' cohesive energies, without zero-point or spin–orbit terms. In r²SCAN those are a mean of 0.36 eV (6%) off, and the differences between elements 0.51 eV (25%), of which 94% have the right sign. The three thresholds meet the marks that were set beforehand, and those differences miss theirs, of 20%. Neither check has a surface of this sort, so it's unchecked."], "members": [{"member": "NH₃ from atom 62, with 1 bond to Ti", "note": "Its own record lists doubts.", "r²SCAN": 1.12}, {"member": "TiH from atom 54, with 5 bonds to H and N", "r²SCAN": 8.63}]}, {"quantity": "the frozen removal energy, in eV", "methods_and_checks": ["In VASP, on few k-points. The energy to take the kicked atoms far away with every atom frozen, theirs and the slab's, as single points on the r²SCAN structure. The slab and the free atoms are each neutral, and each the lowest that a few starting spins led to. The other methods start from r²SCAN's electronic states, and only rVV10 has long-range dispersion. Nothing relaxes, so it's more than a desorption energy. It can't be measured."], "members": [{"member": "NH₃ from atom 62, with 1 bond to Ti", "note": "Its own record lists doubts.", "r²SCAN": 1.17, "r²SCAN+rVV10": 1.34, "PBEsol": 1.22, "RPBE": 0.68}, {"member": "TiH from atom 54, with 5 bonds to H and N", "r²SCAN": 7.94, "r²SCAN+rVV10": 8.28, "PBEsol": 9.25, "RPBE": 7.28}], "agreement": {"margin": 0.1, "all methods": {"on_each_member's_sign": {"agree": 2, "disagree": 0}, "on_each_pair's_order": {"agree": 1, "disagree": 0}}, "r²SCAN+rVV10 against r²SCAN": {"on_each_member's_sign": {"agree": 2, "disagree": 0}, "on_each_pair's_order": {"agree": 1, "disagree": 0}, "mean_difference": 0.255, "mean_absolute_difference_as_percent_of_the_mean_size": 5.6, "mean_absolute_difference_in_changes_between_members_as_percent_of_their_mean_size": 2.5}, "PBEsol against r²SCAN": {"on_each_member's_sign": {"agree": 2, "disagree": 0}, "on_each_pair's_order": {"agree": 1, "disagree": 0}, "mean_difference": 0.68, "mean_absolute_difference_as_percent_of_the_mean_size": 14.9, "mean_absolute_difference_in_changes_between_members_as_percent_of_their_mean_size": 18.6}, "RPBE against r²SCAN": {"on_each_member's_sign": {"agree": 2, "disagree": 0}, "on_each_pair's_order": {"agree": 1, "disagree": 0}, "mean_difference": -0.575, "mean_absolute_difference_as_percent_of_the_mean_size": 12.6, "mean_absolute_difference_in_changes_between_members_as_percent_of_their_mean_size": 2.5}}}]}